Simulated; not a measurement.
{"formula": "Ag2Sc2GeO6", "space_group": "C2/m", "property": "relaxed structure and formation energy", "method": {"name": "r²SCAN", "program": "dft", "known_error": "On oxides and halides in our tests, it missed measured formation enthalpies by 0.07 eV per atom and volumes by 1% on average. Its competing phases and elements may have used any of our builds. Put on one zero, their energies agreed within 0.13 meV per atom in nine of ten, but about one magnetic run in fifty ended in another state."}, "notes": ["A learned potential took the relaxation's first steps, and DFT finished it. No distortion of lower symmetry was looked for, except any that an order of spins or orbitals brings, so the crystal may be unstable against one.", "The hull is built from a list of measured and predicted phases of these elements, in the same method. Most of those were relaxed by a learned potential and then loosely by DFT, which in a few left the potential's cell as it was.", "In our tests the cohesive energies of 22 transition metals missed by 0.4 eV per atom on average, and a compound carries its elements' errors in proportion.", "A label such as O1 counts that element's sites, in the structure's order.", "Our list of phases has no other structure of this formula, so none was compared.", "r²SCAN puts Cu's and Ag's filled d levels too high, so such a compound's gap is typically 0.8 to 1.5 eV too narrow, and can close."], "values": {"formation_energy_eV_per_atom": -2.228, "energy_above_hull_meV_per_atom": 88, "cohesive_energy_eV_per_atom": 5.38, "band_gap_eV": 2.35, "gap_is_direct": false, "least_direct_gap_eV": 2.63, "density_g_per_cm3": 5.11, "volume_Å3_per_atom": 14.01, "magnetic_order": "none", "dimensions_of_bonding": 3, "is_polar": false, "nearest_neighbours_Å": {"Ge–O": 1.86, "Sc–O": 2.07, "Ag–O": 2.09}, "neighbours": {"Ag": "2 O at 2.09 Å (178° apart) and 3 Ag (1 at 2.97 and 2 at 3.16 Å)", "Sc": "6 O (2 at 2.07, 2 at 2.13 and 2 at 2.14 Å) [ScO₆ octahedron, angles 75 to 102°]", "Ge": "6 O (2 at 1.86 and 4 at 1.95 Å) [GeO₆ octahedron, angles 84 to 96°]", "O1": "1 Ge at 1.86 Å and 2 Sc at 2.07 Å", "O2": "1 Ge at 1.95 Å, 1 Ag at 2.09 Å and 2 Sc at 2.13 and 2.14 Å"}, "shortest_distances_of_other_pairs_Å": {"Sc–Sc": 3.03, "Sc–Ge": 3.07, "Ag–Ge": 3.47, "Ag–Sc": 3.55}, "lowest_mixture_of_other_formulas": [{"formula": "AgScO2", "space_group": "P6_3/mmc", "share_of_atoms": 0.436, "formation_energy_eV_per_atom": -2.498, "structure_is_from": "the Materials Project"}, {"formula": "Sc2Ge2O7", "space_group": "Fd-3m", "share_of_atoms": 0.4, "formation_energy_eV_per_atom": -2.771, "structure_is_from": "the Materials Project"}, {"formula": "Ag4GeO4", "space_group": "P4_2/n", "share_of_atoms": 0.164, "formation_energy_eV_per_atom": -0.717, "structure_is_by_analogy": true}], "energy_above_that_mixture_meV_per_atom": 88}, "structure": {"cell": {"a": 5.334, "b": 9.336, "c": 6.272, "beta": 99.34}, "sites": [["Ag", "4g", 0, 0.1589, 0], ["Sc", "4h", 0, 0.3379, 0.5], ["Ge", "2c", 0, 0, 0.5], ["O", "4i", 0.3304, 0, 0.6522], ["O", "8j", 0.1175, 0.1554, 0.3346]], "relaxed_in": "r²SCAN", "before_relaxation": {"source": "a calculated one from the Alexandria database", "space_group": "C2/m", "cell": {"a": 5.403, "b": 9.463, "c": 6.412, "beta": 101.29}, "sites": [["Ag", "4g", 0, 0.1595, 0], ["Sc", "4h", 0, 0.338, 0.5], ["Ge", "2c", 0, 0, 0.5], ["O", "4i", 0.3373, 0, 0.649], ["O", "8j", 0.1111, 0.1568, 0.3352]]}}, "notes_on_the_results": {"notes": ["Through its 6 O, Sc shares edges with 3 Sc and 3 Ge. Through its 6 O, Ge shares edges with 6 Sc. That count leaves out Ag.", "The formation energy is relative to fcc Ag, hcp Sc (ferromagnetic in r²SCAN, unlike the real metal; the moments lower that metal by about 40 meV per Sc atom), diamond Ge and O₂ molecules.", "The Ag₄GeO₄ in the mixture lies 17 meV per atom below a measured form, which is in space group P-1 (COD 8103406).", "No moments survive from a start with parallel spins.", "The band gap is indirect, from the zone-boundary point k = (0, 0, 0.5) to Γ. The least direct gap lies at Γ. Here k is in the reciprocal axes of the conventional cell."]}, "run_times": {"relaxation_and_ground_state": ["The learned potential PET-MAD, first guess at the structure, which DFT may not use (11 atoms): 15 s on 4 vCPUs (AMD EPYC).", "r²SCAN single point, 2 runs (11 atoms): 11 s (75 k-points, spin-polarised) and 14 s (240 k-points) on 4 vCPUs (AMD EPYC).", "r²SCAN relaxation (11 atoms, 75 k-points, 7 steps): 18 s on 4 vCPUs (AMD EPYC).", "r²SCAN single point with band energies (11 atoms, 75 k-points, bands at 115 k-points): 7 s on 16 vCPUs (AMD EPYC).", "r²SCAN single point with band energies (11 atoms, 75 k-points, bands at 10 k-points): 10 s on 4 vCPUs (AMD EPYC).", "Together these used 6.4 vCPU-minutes."]}}